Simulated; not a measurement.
{"formula": "Ba2BiCu2S5", "space_group": "C2/m", "property": "optical response and colour of a metal", "method": {"name": "r²SCAN", "program": "dft", "known_error": "In our tests on 21 metals, its reflectance near 633 nm missed the measured one by 4 percentage points in the median, but by 19 to 28 in copper, TiN and AuAl₂, and in an earlier test by 38 in VN."}, "notes": ["The spectrum is that of independent particles, without local fields or spin–orbit coupling. The free electrons' damping isn't calculated, but taken as 0.1 eV. The transitions between bands are smeared by 0.1 eV, and their lifetimes, which would smooth peaks and dips, are left out.", "A reflectance is a flat surface's at normal incidence, and the colour is that of its mirror reflection in daylight. They and ε are means over polarisations. The film is free-standing and has that mean ε, and the sunlight is AM1.5G. The sphere is far smaller than the wavelength, and a value for a range is a mean over photon energy. The dip is the lowest clear local minimum from 390 to 750 nm, and its place is only rough.", "r²SCAN puts the filled d bands of Cu too high, so any transitions from them begin too low, in a true metal by some tenths of an eV.", "The lowest plasmon is taken as the first energy at which ε₁ rises through zero with an ε₂ under 2, or under 5 if that zero is sharp. The strongest peak of energy loss can lie far higher."], "values": {"unscreened_plasma_energy_of_free_electrons_eV": 1.32, "least_unscreened_plasma_energy_over_polarisations_eV": 0.42, "polarisation_of_plasmon_and_onset": "in the direction in which the crystal conducts best", "lowest_plasmon_eV": 0.88, "interband_onset_eV": null, "width_of_clear_window_above_plasmon_eV": 0.0, "reflectance_percent": {"450 nm": 26, "550 nm": 22, "633 nm": 18, "650 nm": 17}, "permittivity_at_633_nm": {"ε1": 6.1, "ε2": 0.66}, "dip_in_reflectance": {"wavelength_nm": 690, "reflectance_percent": 16}, "interband_ε2": {"0.5 eV": 5.4, "0.75 eV": 2.8, "1 eV": 1.9, "1.25 eV": 3.8, "1.5 eV": 5.3, "2 eV": 0.56, "3 eV": 1.7, "5 eV": 11}, "colour_CIELAB": {"L*": 53, "a*": -2, "b*": -9, "C*": 9}, "sunlight_absorbed_by_an_opaque_piece_percent": 75, "daylight_through_a_10_nm_film_percent": 84, "width_of_hyperbolic_range_eV": 0.49, "absorption_of_a_small_sphere_in_water_um2_per_um3": {"400 to 700 nm": 1.6, "700 to 1350 nm": 4.5}, "mean_interband_ε2_from_800_to_2500_nm": 3.6}, "structure": {"cell": {"a": 13.602, "b": 4.081, "c": 9.437, "beta": 115.33}, "sites": [["Ba", "4i", 0.1786, 0, 0.7097], ["Bi", "2a", 0, 0, 0], ["Cu", "4i", 0.4374, 0, 0.6869], ["S", "2d", 0, 0.5, 0.5], ["S", "4i", 0.1448, 0, 0.3208], ["S", "4i", 0.3848, 0, 0.0711]], "relaxed_in": "r²SCAN", "starting_structure": "a guess, made by putting other elements into another crystal's structure, and relaxing or resizing it with learned potentials"}, "ground_state": {"method": "r²SCAN", "program": "dft", "energy_above_hull_meV_per_atom": 5, "magnetic_order": "none"}, "notes_on_the_results": {"notes": ["The free electrons' plasma energy is 1.32 eV (2.0 along b, 0.9 along a and 0.4 perpendicular to the ab plane). The plasmon is given for light polarised in the direction in which the crystal conducts best. With the transitions between bands, the lowest plasmon lies at 0.88 eV, where that polarisation's ε₁ rises through zero and ε₂, with the free electrons' part, is 1.6.", "Up to 8 eV, the mean ε₂ of the transitions between bands has local peaks of 5.6 at 1.4 eV and 11 at 4.8 eV. For light polarised in the direction in which the crystal conducts best, the ε₂ of the transitions between bands is already over 1 at 0.3 eV, the lowest energy that is looked at, so no onset is given. But it falls under 1 higher up. Counting only energies below 5 eV, it stays there longest from 1.41 eV, and that stretch ends at 2.50 eV. It is over 1 at the plasmon, so no clear window, in which it would stay under 1, opens there.", "At 633 nm, by axis, ε is 3.6 + 0.86i at 26° from c, 7.1 + 0.61i along b and 7.8 + 0.53i at 52° from a. Depending on the polarisation, the reflectance runs from 10 to 22%, a contrast of 12 points.", "Between 0.5 and 5 eV, a small sphere of it in water absorbs with its most prominent peak at 1.68 eV, where its cross-section for each volume is 16 μm² per μm³ and ε is −1.9 + 3.2i for the polarisation that absorbs most. By 5 eV that cross-section has risen further, to 37. The sphere's plasmon needs ε₁ near −3.5 and a small ε₂.", "From 0.3 eV, the lowest energy that is looked at, to 0.79 eV the crystal is hyperbolic: ε₁ is negative for one polarisation and positive for another, and in both larger in size than ε₂. The loss matters least at 0.68 eV, where ε is −6.2 + 4.0i along b and 4.7 + 1.4i nearly perpendicular to the bc plane. Its upper end is set by the negative ε₁, and just beyond it ε is −2.0 + 2.1i along b."]}, "run_times": {"this_property": ["r²SCAN single point with independent-particle optics (10 atoms, 288 k-points, 129 bands, k·p interpolation between the k-points): 43 s on 16 vCPUs (AMD EPYC)."]}}